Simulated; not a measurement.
{"formula": "La4GeAs2Se", "space_group": "P2/m", "property": "plasma frequency and Fermi velocity", "method": {"name": "r²SCAN+rVV10", "program": "The DFT code and BoltzTraP2 26.3.1", "known_error": "In our tests on 28 metals, its plasma frequencies missed the measured ones by 13% in the median and were mostly too high, most of all in the magnets Fe and FeSn, at 1.7 and 2.6 times the measured."}, "notes": ["BoltzTraP2 interpolated the bands from 1744 irreducible k-points. The sums over the Fermi surface are at 300 K, without spin–orbit coupling. The plasma frequency is Drude's, unscreened. All electrons are taken to have one mean free path λ, which isn't calculated. Correlations that make electrons heavier are left out."], "values": {"plasma_frequency_eV": 1.54, "rms_fermi_velocity_1e5_m_per_s": 4.65, "resistivity_times_mean_free_path_1e-16_ohm_m2": 100, "lowest_plasma_frequency_eV": 1.31, "highest_plasma_frequency_eV": 1.71, "resistivity_times_mean_free_path_along_best_axis_1e-16_ohm_m2": 78.2, "resistivity_times_mean_free_path_along_worst_axis_1e-16_ohm_m2": 133}, "structure": {"cell": {"a": 7.568, "b": 4.355, "c": 7.571, "beta": 109.26}, "sites": [["La", "2m", 0.2427, 0, 0.745], ["La", "2n", 0.2482, 0.5, 0.2519], ["Ge", "1a", 0, 0, 0], ["As", "1f", 0, 0.5, 0.5], ["As", "1g", 0.5, 0, 0.5], ["Se", "1e", 0.5, 0.5, 0]], "relaxed_in": "r²SCAN+rVV10", "starting_structure": "a calculated one from the Alexandria database"}, "ground_state": {"method": "r²SCAN+rVV10", "program": "dft", "energy_above_hull_meV_per_atom": 14, "magnetic_order": "none"}, "notes_on_the_results": {"notes": ["The plasma frequency is 1.71 eV along b, 1.57 at 4° from [10−1] and 1.31 at 4° from [101], with a root mean square of 1.54. On their own k-mesh, these sums have 0.12 states per eV and atom at the Fermi level.", "The resistivity times λ is 78.2 × 10⁻¹⁶ Ω m² along b, 104 at 6° from [10−1] and 133 at 6° from [101], with a harmonic mean of 100."]}, "run_times": {"this_property": ["r²SCAN+rVV10 single point with band energies, 7 runs (8 atoms, 210 k-points): from 15 s (bands at 241 k-points) to 64 s (bands at 1,744 k-points) on 16 vCPUs (AMD EPYC), summing to 2.9 min.", "BoltzTraP2, band interpolation and Boltzmann transport, 4 runs (8 atoms, 5 bands): from 3 s (100 irreducible k-points) to 13 s (1,744 irreducible k-points) on 4 vCPUs (AMD EPYC), summing to 22 s.", "Together these used 48 vCPU-minutes."]}}